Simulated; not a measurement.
{"formula": "Ag2S2O7", "space_group": "P-1", "property": "Seebeck coefficient against doping and temperature", "of": {"carriers": "holes"}, "method": {"name": "Boltzmann equation at a constant relaxation time, on HSE06's bands with spin–orbit coupling, as our own script fitted them to its levels and r²SCAN's", "program": "The DFT code and BoltzTraP2 26.3.1"}, "notes": ["BoltzTraP2 interpolated the bands from 216 k-points that symmetry leaves distinct, and misses further points near the edges by about 1 meV.", "Each mass is that of one parabolic band with as many holes and the same conductivity or Seebeck coefficient.", "The values without an axis are for grains of all orientations side by side. In so low a symmetry the axes are the conductivity's principal ones, which are found anew at each doping and temperature.", "While one sign of carrier conducts, the coefficient depends on how the relaxation time changes with energy, and not on its length. The second set of values has scattering in proportion to the density of states, which in doped crystals missed measurements by more, nearly always falling short, and sometimes had the wrong sign.", "Doping only moves the Fermi level in the static crystal's bands, which is crude at 10²¹ per cm³. Phonon drag and polarons are left out, and whether the crystal can be so doped or so heated isn't calculated.", "The remaining notes are on the crystal's structure and ground state.", "r²SCAN puts Cu's and Ag's filled d levels too high, so such a compound's gap is typically 0.8 to 1.5 eV too narrow, and can close."], "caution": "Some of these results are doubtful; see the notes after them.", "structure": {"cell": {"a": 6.783, "b": 6.818, "c": 6.924, "alpha": 87.13, "beta": 63.37, "gamma": 85.08}, "sites": [["Ag", "2i", 0.2022, 0.3806, 0.2889], ["Ag", "2i", 0.205, 0.8697, 0.9328], ["S", "2i", 0.2895, 0.3759, 0.777], ["S", "2i", 0.3012, 0.8766, 0.3793], ["O", "2i", 0.1431, 0.9025, 0.6031], ["O", "2i", 0.1612, 0.4405, 0.663], ["O", "2i", 0.1804, 0.2393, 0.9578], ["O", "2i", 0.2374, 0.7498, 0.2573], ["O", "2i", 0.3836, 0.5313, 0.8376], ["O", "2i", 0.3941, 0.0557, 0.2632], ["O", "2i", 0.4931, 0.2481, 0.5909]], "relaxed_in": "r²SCAN", "starting_structure": "a calculated one from the Materials Project"}, "values": {"net_doping_per_cm3": [1e+18, 1e+19, 1e+20, 1e+21], "seebeck_coefficient_microvolt_per_K": {"300 K": [723, 525, 328, 142], "600 K": [797, 599, 401, 205], "900 K": [834, 635, 437, 239]}, "seebeck_coefficient_with_scattering_by_density_of_states_microvolt_per_K": {"300 K": [657, 459, 264, 89], "600 K": [748, 549, 351, 158], "900 K": [795, 597, 398, 202]}, "seebeck_coefficient_by_axis_microvolt_per_K": {"best conducting": {"300 K": [724, 526, 328, 139], "600 K": [792, 593, 395, 198], "900 K": [824, 626, 427, 228]}, "second": {"300 K": [705, 508, 313, 149], "600 K": [817, 618, 421, 230], "900 K": [862, 664, 466, 270]}, "third": {"300 K": [743, 545, 348, 158], "600 K": [824, 625, 427, 234], "900 K": [869, 670, 472, 276]}}, "conductivity_over_relaxation_time_1e18_per_ohm_m_s": {"300 K": [0.0051, 0.051, 0.5, 4.2], "600 K": [0.0029, 0.029, 0.29, 2.6], "900 K": [0.0019, 0.019, 0.19, 1.7]}, "conductivity_over_relaxation_time_by_axis_1e18_per_ohm_m_s": {"best conducting": {"300 K": [0.012, 0.12, 1.2, 10], "600 K": [0.0069, 0.069, 0.68, 6.1], "900 K": [0.0044, 0.044, 0.43, 4.0]}, "second": {"300 K": [0.0018, 0.018, 0.18, 1.4], "600 K": [0.0011, 0.011, 0.1, 0.97], "900 K": [0.00078, 0.0078, 0.078, 0.74]}, "third": {"300 K": [0.001, 0.01, 0.1, 0.86], "600 K": [0.00071, 0.0071, 0.07, 0.64], "900 K": [0.00054, 0.0054, 0.054, 0.51]}}, "fermi_level_below_the_valence_band_top_eV": {"300 K": [-0.16, -0.1, -0.04, 0.03], "600 K": [-0.38, -0.26, -0.14, -0.02], "900 K": [-0.63, -0.45, -0.27, -0.09]}, "conductivity_mass_in_electron_masses": {"300 K": [5.6, 5.6, 5.7, 6.8], "600 K": [9.7, 9.8, 9.9, 11], "900 K": [15, 15, 15, 16]}, "seebeck_mass_in_electron_masses": {"300 K": [5.9, 5.9, 5.9, 5.6], "600 K": [5.3, 5.3, 5.2, 5.0], "900 K": [4.6, 4.6, 4.6, 4.4]}, "highest_power_factor_over_relaxation_time_1e10_W_per_m_K2_s": {"300 K": 8.8, "600 K": 11, "900 K": 10}, "doping_at_that_power_factor_per_cm3": {"300 K": 6e+20, "600 K": 1e+21, "900 K": 1e+21}, "seebeck_coefficient_at_that_power_factor_microvolt_per_K": {"300 K": 177, "600 K": 205, "900 K": 239}, "gap_of_these_bands_eV": 4.38}, "ground_state": {"method": "r²SCAN", "program": "dft", "energy_above_hull_meV_per_atom": 0, "magnetic_order": "none"}, "notes_on_the_results": {"notes": ["The holes are so heavy that they may hop rather than move in bands, which the calculation assumes.", "The bands are r²SCAN's, corrected by a fit to HSE06's own levels at 44 k-points. Near the edges the fit misses a point that is left out of it by about 3 meV, on average.", "The bands have a gap of 4.38 eV, against a gap of 2.95 eV in r²SCAN with spin–orbit coupling.", "Within 0.3 eV of their top, the valence bands have maxima at the zone-boundary point k = (0.5, 0, 0.5) (one valley), at the zone-boundary point k = (0.5, 0, 0.5) (one valley, 0.09 eV lower), at the zone-boundary point k = (0.5, 0.5, 0.5) (one valley, 0.15 eV lower) and at the zone-boundary point k = (0.5, 0.5, 0.5) (one valley, 0.25 eV lower). Here k is in the reciprocal axes of the conventional cell. Valleys with a barrier of under 15 meV between them count as one.", "The highest power factor is sought among the dopings of 10¹⁷ to 10²¹ per cm³ that give the coefficient the carriers' own sign, and leave the Fermi level within 0.5 eV of the gap. At 600 and 900 K it is still rising at one of those limits."], "on_the_method": {"known_error": "In our only tests with gaps over 1 eV in r²SCAN, on three oxides and TiCoSb, whose gaps reach 2.2 eV, it fell short of all 14 measured coefficients, typically by a third."}}, "run_times": {"this_property": ["r²SCAN+SOC single point with band energies, 6 runs (22 atoms, 36 k-points): from 20 s (bands at 20 k-points) to 52 s (bands at 55 k-points) on 16 vCPUs (AMD EPYC), summing to 4.0 min.", "Gaussian-process model of a hybrid's correction to the bands, 3 runs: 1 to 2 s each on 4 vCPUs, summing to 4 s.", "HSE06+SOC single point with band energies, 5 runs (22 atoms, 3×3×3 k-mesh, bands at 6 k-points, light settings): 2.3 to 2.7 min each on 32 vCPUs (AMD EPYC), summing to 13 min.", "BoltzTraP2, band interpolation and Boltzmann transport (22 atoms, 16 bands, 216 irreducible k-points): 9 s on 4 vCPUs (AMD EPYC).", "BoltzTraP2, band interpolation and search for valleys (22 atoms, 16 bands, 216 irreducible k-points): 4 s on 4 vCPUs (AMD EPYC).", "Together these used 7.8 vCPU-hours."]}}